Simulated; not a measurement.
{"formula": "Nb3CuN", "space_group": "Cmcm", "property": "Bader charges", "method": {"name": "r²SCAN, with Bader's analysis of the density", "program": "our DFT code", "known_error": "In our tests on over 100 crystals, our DFT code's and VASP's mean charges of an element differed by 0.01 e in the median, and by about 0.3 e at most, in perchlorates, where our DFT code's match a calculation with all the electrons."}, "notes": ["A Bader charge is not an oxidation state: in a salt it's usually smaller, and in an alloy it also counts how the atoms share the space.", "Our own script averages the atoms' charges, and gives any maximum of the density on a bond between two like atoms of a non-metal or metalloid to those atoms.", "Electrons between the atoms, as in an electride, count as an atom's unless the density has a maximum there."], "structure": {"cell": {"a": 3.192, "b": 10.593, "c": 8.351}, "sites": [["Nb", "4c", 0, 0.0497, 0.25], ["Nb", "8f", 0, 0.3663, 0.0479], ["Cu", "4c", 0, 0.7467, 0.25], ["N", "4a", 0, 0, 0]], "relaxed_in": "r²SCAN", "starting_structure": "a calculated one from the Alexandria database"}, "values": {"mean_charges_e": {"Nb": 0.99, "Cu": -1.19, "N": -1.79}, "mean_basin_volumes_Å3": {"Nb": 14.9, "Cu": 16.0, "N": 10.0}}, "ground_state": {"method": "r²SCAN", "program": "our DFT code", "energy_above_hull_meV_per_atom": 69, "magnetic_order": "none"}, "run_times": {"this_property": ["Our DFT code, r²SCAN single point with Bader charges (10 atoms, 600 k-points): 44 s on 4 vCPUs (Intel Xeon)."]}}